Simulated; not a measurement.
{"material": "Al(001) on MoSi₂(110) (molybdenum disilicide structure)", "family": "metal films on silicides and a germanide", "design": {"metal": "Al(001)", "substrate": "MoSi2(110)"}, "interface": "Al(001) on MoSi₂(110) (molybdenum disilicide structure)", "metal_structure": "fcc", "model": "A clean film on a clean face, at 0 K. It is strained to a common cell with at least six of its atoms to a layer, and never to a smaller one or a multiple of that, even where the two lattices match, so it usually meets the face at many different sites. The work of adhesion is the work to part them, or twice the metal's surface energy if that is less. The contact angle follows from it by the Young–Dupré equation.", "method": "r²SCAN+rVV10 with PAW at 450 eV, in the DFT code. The learned potential PET-MAD searched for the face's reconstruction and the film's placing, and DFT relaxed the lowest that it found, with the ceramic's lower half held and the film's outer layers rigid. There is no dipole correction. Each material's crystal and surface energy, and an insulator's band edges, were calculated once beforehand, and aren't among this design's timed runs.", "check_against_measurements": {"summary": "No measurement of wetting was found for these crystals, so the values are unchecked. On insulating oxides and halides, the same method's changes were 0.73 J/m² off, against 0.84 for predicting none.", "properties": {}}, "known_limit": "The work to part is the strained film's, while the metal's surface energy is the unstrained one. The contact angle, the cap on the work of adhesion and any interface energy therefore mix the two, and may be biased where the strain changes the film's area by over 5%, as it does in this cell. The size of that bias wasn't calculated.", "work_of_adhesion_J_per_m2": 2.39, "work_to_part_J_per_m2": 2.74, "work_to_part_before_sides_relax_J_per_m2": 2.94, "work_to_part_by_PET_MAD_J_per_m2": 2.27, "given_back_as_sides_relax_J_per_m2": {"film": 0.1, "ceramic": 0.1}, "contact_angle_degrees": 0, "metal_surface_energy_J_per_m2": 1.2, "ceramic_surface_energy_mean_of_both_faces_J_per_m2": 2.56, "first_layer_above_highest_ceramic_atom_angstrom": 2.16, "first_layer_to_nearest_ceramic_atom": {"Al–Mo": {"least_angstrom": 2.57, "mean_angstrom": 2.86, "film_atoms": 12, "film_atoms_near_the_least": 7, "near_means_within_angstrom": 0.35}, "Al–Si": {"least_angstrom": 2.46, "mean_angstrom": 2.66, "film_atoms": 12, "film_atoms_near_the_least": 8, "near_means_within_angstrom": 0.35}}, "in_the_top_angstrom_of_a_cell_of_the_bare_face": "2 Si and 1 Mo", "area_angstrom2": 88.3, "film_principal_strains": [-0.021, -0.0557], "angle_as_laid_between_film_shortest_in_plane_bond_and_face_shortest_repeat_degrees": 13.9, "k_mesh": [4, 2, 1], "crystals": ["MoSi₂ is indexed in I4/mmm, with a = 3.197 Å, c = 7.811 Å, as DFT relaxed it. It started from the Crystallography Open Database's entry 1010282, which PET-MAD relaxed first."], "structure_relaxed_by_PET_MAD": {"cell_angstrom": [[6.761, 3.913, 0.0], [-9.042, 7.826, 0.0], [0.0, 0.0, 26.252]], "elements": ["Mo", "Mo", "Mo", "Mo", "Mo", "Si", "Si", "Si", "Si", "Si", "Si", "Si", "Si", "Si", "Si", "Mo", "Mo", "Mo", "Mo", "Mo", "Si", "Si", "Si", "Si", "Si", "Si", "Si", "Si", "Si", "Si", "Mo", "Mo", "Mo", "Mo", "Mo", "Si", "Si", "Si", "Si", "Si", "Si", "Si", "Si", "Si", "Si", "Mo", "Mo", "Mo", "Mo", "Mo", "Si", "Si", "Si", "Si", "Si", "Si", "Si", "Si", "Si", "Si", "Al", "Al", "Al", "Al", "Al", "Al", "Al", "Al", "Al", "Al", "Al", "Al", "Al", "Al", "Al", "Al", "Al", "Al", "Al", "Al", "Al", "Al", "Al", "Al", "Al", "Al", "Al", "Al", "Al", "Al", "Al", "Al", "Al", "Al", "Al", "Al", "Al", "Al", "Al", "Al", "Al", "Al", "Al", "Al", "Al", "Al", "Al", "Al"], "positions_angstrom": [[-1.147, 9.782, 5.577], [1.118, 5.869, 5.577], [-3.395, 5.869, 5.577], [-5.659, 9.782, 5.577], [-1.13, 1.956, 5.577], [-5.64, 7.182, 5.5], [-3.375, 3.269, 5.5], [-1.127, 7.182, 5.5], [-3.392, 11.095, 5.5], [1.137, 3.269, 5.5], [-3.417, 8.47, 5.5], [-1.153, 4.557, 5.5], [1.095, 8.47, 5.5], [1.112, 0.644, 5.5], [3.36, 4.557, 5.5], [-4.529, 7.826, 7.746], [-2.264, 3.913, 7.746], [-0.016, 7.826, 7.746], [0.0, 0.0, 7.746], [2.248, 3.913, 7.746], [-2.263, 9.137, 7.746], [0.002, 5.224, 7.746], [-4.511, 5.224, 7.746], [2.266, 1.312, 7.746], [4.515, 5.224, 7.746], [-6.796, 6.514, 7.746], [2.23, 6.514, 7.746], [-2.283, 6.514, 7.746], [4.494, 2.601, 7.746], [-0.018, 2.601, 7.746], [-1.143, 9.768, 10.012], [1.123, 5.852, 10.044], [-3.406, 5.884, 10.012], [3.369, 1.973, 10.044], [-1.134, 1.956, 10.043], [-5.65, 7.192, 9.99], [-3.378, 3.27, 9.989], [-1.126, 7.172, 9.99], [5.647, 3.27, 9.988], [1.13, 3.268, 10.026], [-3.42, 8.482, 9.994], [-1.152, 4.557, 9.992], [1.104, 8.463, 9.994], [1.112, 0.646, 9.991], [3.366, 4.561, 10.032], [-4.558, 7.872, 12.247], [-2.288, 3.951, 12.213], [0.009, 7.779, 12.249], [-2.261, 11.699, 12.211], [2.244, 3.914, 12.382], [-2.218, 9.087, 12.207], [-0.029, 5.181, 12.214], [-4.534, 5.291, 12.206], [-6.829, 9.134, 12.214], [4.549, 5.246, 12.316], [-6.773, 6.45, 12.204], [2.283, 6.519, 12.214], [-2.328, 6.567, 12.205], [4.524, 2.646, 12.214], [-0.05, 2.583, 12.301], [7.573, 7.004, 14.678], [6.398, 4.515, 14.682], [4.833, 7.215, 14.684], [3.663, 4.734, 14.687], [10.032, 6.045, 14.471], [2.782, 10.772, 14.576], [2.204, 8.103, 14.454], [7.972, 9.611, 14.473], [-0.02, 11.468, 14.449], [-0.587, 8.79, 14.575], [5.384, 9.923, 14.453], [3.574, 13.535, 14.453], [9.0, 7.823, 16.78], [8.284, 5.214, 16.6], [6.381, 8.507, 16.604], [5.611, 5.865, 16.806], [4.859, 3.217, 16.602], [4.472, 11.741, 16.564], [3.747, 9.107, 16.623], [2.94, 6.53, 16.601], [1.853, 12.354, 16.662], [1.1, 9.775, 16.562], [0.324, 7.2, 16.662], [-1.546, 10.457, 16.62], [7.304, 6.844, 18.757], [6.557, 4.236, 18.757], [4.67, 7.496, 18.757], [3.924, 4.888, 18.757], [9.938, 6.192, 18.757], [2.783, 10.757, 18.757], [2.036, 8.149, 18.757], [8.05, 9.453, 18.757], [0.149, 11.409, 18.757], [-0.597, 8.801, 18.757], [5.417, 10.105, 18.757], [3.53, 13.366, 18.757], [8.994, 7.823, 20.752], [8.248, 5.214, 20.752], [6.36, 8.475, 20.752], [5.614, 5.866, 20.752], [4.867, 3.258, 20.752], [4.473, 11.735, 20.752], [3.727, 9.127, 20.752], [2.98, 6.518, 20.752], [1.84, 12.388, 20.752], [1.093, 9.779, 20.752], [0.346, 7.17, 20.752], [-1.541, 10.431, 20.752]]}, "structure_relaxed_by_DFT": {"cell_angstrom": [[6.761, 3.913, 0.0], [-9.042, 7.826, 0.0], [0.0, 0.0, 26.252]], "elements": ["Mo", "Mo", "Mo", "Mo", "Mo", "Si", "Si", "Si", "Si", "Si", "Si", "Si", "Si", "Si", "Si", "Mo", "Mo", "Mo", "Mo", "Mo", "Si", "Si", "Si", "Si", "Si", "Si", "Si", "Si", "Si", "Si", "Mo", "Mo", "Mo", "Mo", "Mo", "Si", "Si", "Si", "Si", "Si", "Si", "Si", "Si", "Si", "Si", "Mo", "Mo", "Mo", "Mo", "Mo", "Si", "Si", "Si", "Si", "Si", "Si", "Si", "Si", "Si", "Si", "Al", "Al", "Al", "Al", "Al", "Al", "Al", "Al", "Al", "Al", "Al", "Al", "Al", "Al", "Al", "Al", "Al", "Al", "Al", "Al", "Al", "Al", "Al", "Al", "Al", "Al", "Al", "Al", "Al", "Al", "Al", "Al", "Al", "Al", "Al", "Al", "Al", "Al", "Al", "Al", "Al", "Al", "Al", "Al", "Al", "Al", "Al", "Al"], "positions_angstrom": [[-1.147, 9.782, 5.577], [1.118, 5.869, 5.577], [-3.395, 5.869, 5.577], [-5.659, 9.782, 5.577], [-1.13, 1.956, 5.577], [-5.64, 7.182, 5.5], [-3.375, 3.269, 5.5], [-1.127, 7.182, 5.5], [-3.392, 11.095, 5.5], [1.137, 3.269, 5.5], [-3.417, 8.47, 5.5], [-1.153, 4.557, 5.5], [1.095, 8.47, 5.5], [1.112, 0.644, 5.5], [3.36, 4.557, 5.5], [-4.529, 7.826, 7.746], [-2.264, 3.913, 7.746], [-0.016, 7.826, 7.746], [0.0, 0.0, 7.746], [2.248, 3.913, 7.746], [-2.263, 9.137, 7.746], [0.002, 5.224, 7.746], [-4.511, 5.224, 7.746], [2.266, 1.312, 7.746], [4.515, 5.224, 7.746], [-6.796, 6.514, 7.746], [2.23, 6.514, 7.746], [-2.283, 6.514, 7.746], [4.494, 2.601, 7.746], [-0.018, 2.601, 7.746], [-1.141, 9.769, 10.004], [1.125, 5.853, 10.025], [-3.404, 5.882, 10.004], [3.37, 1.973, 10.025], [-1.133, 1.956, 10.023], [-5.653, 7.189, 10.001], [-3.379, 3.27, 9.994], [-1.128, 7.168, 10.001], [5.648, 3.267, 9.994], [1.129, 3.266, 10.031], [-3.418, 8.484, 10.001], [-1.152, 4.559, 9.994], [1.107, 8.462, 10.002], [1.114, 0.643, 9.994], [3.366, 4.56, 10.032], [-4.56, 7.878, 12.226], [-2.285, 3.948, 12.2], [0.014, 7.774, 12.227], [-2.261, 11.704, 12.2], [2.247, 3.913, 12.355], [-2.216, 9.075, 12.222], [-0.042, 5.171, 12.222], [-4.543, 5.301, 12.222], [-6.844, 9.129, 12.221], [4.548, 5.246, 12.326], [-6.763, 6.437, 12.222], [2.298, 6.522, 12.222], [-2.331, 6.578, 12.221], [4.536, 2.655, 12.222], [-0.054, 2.58, 12.323], [7.598, 7.004, 14.652], [6.376, 4.56, 14.645], [4.863, 7.175, 14.646], [3.645, 4.733, 14.654], [10.046, 6.032, 14.414], [2.783, 10.772, 14.557], [2.252, 8.077, 14.404], [7.961, 9.618, 14.413], [-0.056, 11.488, 14.404], [-0.584, 8.788, 14.556], [5.388, 9.886, 14.405], [3.576, 13.582, 14.405], [9.0, 7.824, 16.747], [8.283, 5.22, 16.587], [6.387, 8.492, 16.59], [5.619, 5.867, 16.79], [4.852, 3.24, 16.589], [4.479, 11.736, 16.563], [3.766, 9.072, 16.593], [2.954, 6.516, 16.587], [1.863, 12.353, 16.602], [1.098, 9.78, 16.553], [0.333, 7.206, 16.602], [-1.569, 10.489, 16.593], [7.309, 6.845, 18.692], [6.562, 4.237, 18.692], [4.675, 7.497, 18.692], [3.928, 4.889, 18.692], [9.942, 6.193, 18.692], [2.788, 10.758, 18.692], [2.041, 8.149, 18.692], [8.055, 9.454, 18.692], [0.154, 11.41, 18.692], [-0.592, 8.802, 18.692], [5.422, 10.106, 18.692], [3.534, 13.366, 18.692], [8.999, 7.823, 20.686], [8.252, 5.215, 20.686], [6.365, 8.476, 20.686], [5.618, 5.867, 20.686], [4.872, 3.258, 20.686], [4.478, 11.736, 20.686], [3.731, 9.128, 20.686], [2.985, 6.519, 20.686], [1.844, 12.388, 20.686], [1.098, 9.78, 20.686], [0.351, 7.171, 20.686], [-1.536, 10.432, 20.686]]}, "work_of_adhesion_is_capped": "The calculated work to part is larger than the metal's own work of cohesion, so the work of adhesion is the latter. The work to part is the interface's, and a margin of under about 0.1 J/m² doesn't settle which would break first.", "run_times": ["search of a film's placings with PET-MAD (108 atoms): 61 s on 16 vCPUs (AMD EPYC).", "r²SCAN+rVV10 relaxation of a slab, 5 runs (48 to 108 atoms): 56 to 183 s each on 16 vCPUs (Intel Xeon)."]}